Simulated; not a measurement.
{"formula": "Ag3NbSe2S2", "space_group": "Cmm2", "property": "point defect", "of": {"defect": "Se on S's site"}, "method": {"name": "HSE06 supercell at one k-point, with the atoms held where r²SCAN+rVV10 left them after a search in PBEsol, and corrected for its size", "program": "VASP 6.6.1, with our DFT code for the band gap and the permittivities, and pydefect 0.10.1 for the correction"}, "notes": ["Charges from +2 to −2 were calculated, in a supercell of 48 atoms whose images lie 10.7 Å apart. There, at one mean-value k-point, away from Γ, VASP relaxed 15 defect structures with PBEsol, and then, with r²SCAN+rVV10, the best at each charge that the defect held. A relaxation stops, often at its first step in the second functional, once it is predicted to gain under 4 meV more in the first or 8 meV in the second, and that gain is counted. One that runs out of steps may have up to 50 meV left. The size correction (after Kumagai and Oba) uses a static permittivity of 5.5 to 5.7 by axis.", "VASP then ran HSE06 on one of the defect's structures and on the perfect cell, with the atoms held. Those are the states that were stable in r²SCAN or might become so, and the hybrid hasn't tested any other charge. The valence-band top is the perfect cell's highest level, moved by r²SCAN's step from its k-point to the true top, and the gap of 2.3 eV is HSE06's by our DFT code.", "An electron that might trap itself beside it wasn't sought. Only the nearest neighbours are listed, so longer bonds may be left out.", "The remaining notes are on the crystal's structure and ground state.", "r²SCAN+rVV10 puts Cu's and Ag's filled d levels too high, so such a compound's gap is typically 0.6 to 1.1 eV too narrow, and can close."], "values": {"host_band_gap_eV": 2.28, "stable_charges": [0], "transition_levels": []}, "structure": {"cell": {"a": 8.347, "b": 8.773, "c": 6.051}, "sites": [["Ag", "2a", 0, 0, 0], ["Ag", "4c", 0.25, 0.25, 0.4981], ["Nb", "2a", 0, 0, 0.4995], ["Se", "4d", 0.2452, 0, 0.7348], ["S", "4e", 0, 0.2163, 0.2748]], "relaxed_in": "r²SCAN+rVV10", "starting_structure": "a calculated one from the Open Quantum Materials Database"}, "ground_state": {"method": "r²SCAN+rVV10", "program": "our DFT code", "energy_above_hull_meV_per_atom": 60, "magnetic_order": "none"}, "notes_on_the_results": {"notes": ["The defect is neutral at every Fermi level, with no level found in the gap. No positive state was found to be stable in the gap. No negative state was found to be stable in the gap.", "Counting from the valence-band top, the study from r²SCAN+rVV10's energies, in the same gap, has no level in the gap.", "At a charge of 0, it has 1 Nb at 2.49 Å and 3 Ag at 2.60 Å, where S had 1 Nb at 2.33 Å and 3 Ag at 2.51 Å."], "on_the_method": {"known_error": "This sort of defect wasn't checked systematically, but donors' levels deeper than 0.1 eV were 0.3 eV from measured ones on average, and anion vacancies' 0.5 eV."}}, "run_times": {"this_property": ["Our DFT code, r²SCAN single point, 2 runs (8 atoms): 8 s (48 k-points) and 15 s (180 k-points) on 4 vCPUs (AMD EPYC).", "Our DFT code, r²SCAN single point with band energies, 3 runs (8 atoms, 48 k-points): from 15 s (bands at 7 k-points) to 20 s (bands at 70 k-points) on 4 vCPUs (AMD EPYC), summing to 52 s.", "Our DFT code, HSE06 single point with band energies (8 atoms, 54 k-points, bands at 4 k-points): 70 s on 16 vCPUs (AMD EPYC).", "Our DFT code, r²SCAN single point with band energies (8 atoms, 108 k-points, bands at 4 k-points): 11 s on 4 vCPUs (AMD EPYC).", "Our DFT code, r²SCAN DFPT Γ-point phonons, permittivity and Born charges with their ground state (8 atoms, 105 k-points, further k-points of its own for the field's response): 35 s on 16 vCPUs (AMD EPYC).", "pydefect, finite-size charge corrections, 12 runs: 2 to 3 s each on 4 vCPUs (AMD EPYC), summing to 25 s.", "Its runs, timed or not, include those on the perfect crystal, and the semilocal search for the defect's structures."]}}